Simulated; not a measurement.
{"formula": "SrLaIr2Ge4", "space_group": "Amm2", "property": "Mössbauer parameters", "of": {"nucleus": "193Ir"}, "method": {"name": "r²SCAN", "program": "dft", "known_error": "These runs use's own PAW data, which differ from the ground state's."}, "notes": ["Spin–orbit coupling is left out, which can move the gradients at and beside Ir. In our tests it moved some heavy elements' by next to nothing, and Bi's in Bi₂Se₃ by over half."], "caution": "Some of these results are doubtful; see the notes after them.", "values": {"sites": {"Ir1": {"isomer_shift_mm_per_s": 0.59, "quadrupole_splitting_mm_per_s": 0.33, "Vzz_1e21_V_per_m2": 2.12, "asymmetry": 0.35, "Vzz_axis": "along c (towards a neighbouring Ge)"}, "Ir2": {"isomer_shift_mm_per_s": 0.48, "quadrupole_splitting_mm_per_s": -1.81, "Vzz_1e21_V_per_m2": -11.6, "asymmetry": 0.28, "Vzz_axis": "along c (towards a neighbouring Ge)"}}, "mean_isomer_shift_mm_per_s": 0.53}, "structure": {"cell": {"a": 4.359, "b": 4.468, "c": 17.302}, "sites": [["Sr", "2a", 0, 0, 0], ["La", "2b", 0.5, 0, 0.2152], ["Ir", "2a", 0, 0, 0.7866], ["Ir", "2b", 0.5, 0, 0.4247], ["Ge", "2a", 0, 0, 0.3546], ["Ge", "2a", 0, 0, 0.6481], ["Ge", "2b", 0.5, 0, 0.5654], ["Ge", "2b", 0.5, 0, 0.8563]], "relaxed_in": "r²SCAN", "starting_structure": "a calculated one from the Open Quantum Materials Database"}, "ground_state": {"method": "r²SCAN", "program": "dft", "energy_above_hull_meV_per_atom": 11, "magnetic_order": "none"}, "notes_on_the_results": {"notes": ["The parameters are for atoms at rest. Velocities are for the γ ray of 73 keV. The splitting has the sign of eQVzz, for the ground level's tabulated quadrupole moment Q of +751 mb (Stone, IAEA, INDC(NDS)-0833, 2021). A site's number counts its element's sites in the structure's order.", "At Ir1, a coarser mesh of k-points changes the quadrupole splitting by 0.05 mm/s.", "By Löwdin's projections in the DFT code, Ir1's d orbitals hold 8.08 electrons, and dxy + dx²−y² − (dxz + dyz)/2 − dz² is −0.04, with z along the axis of Vzz; Ir2's d orbitals hold 8.12 electrons, and dxy + dx²−y² − (dxz + dyz)/2 − dz² is 0.00, with z along the axis of Vzz. These counts move charge from anions to cations, so they compare only between sites with like neighbours, and to about 0.03 electron. A positive imbalance makes Vzz more positive, but uneven p orbitals, which aren't counted, often outweigh it.", "The isomer shift is against Ir metal, from the density at the nucleus by a straight line that is fitted to the measured shifts of 7 sites. So few sites make the known error itself unsure, and five of them are complex ions, which we calculated in salts of our own choice."]}, "run_times": {"this_property": ["r²SCAN single point with electric field gradients (8 atoms, 2,376 k-points): 6.0 min on 4 vCPUs (Intel Xeon).", "r²SCAN single point with electric field gradients on a coarser k-mesh as a check (8 atoms, 1,188 k-points): 2.6 min on 4 vCPUs (Intel Xeon).", "r²SCAN single point (8 atoms, 512 k-points): 42 s on 4 vCPUs (AMD EPYC).", "Together these used 37 vCPU-minutes."]}}